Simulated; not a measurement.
{"formula": "In5GaBr6", "space_group": "C2/m", "property": "relaxed structure and formation energy", "method": {"name": "r²SCAN+rVV10", "program": "dft"}, "notes": ["A learned potential took the relaxation's first steps, and DFT finished it. No distortion of lower symmetry was looked for, except any that an order of spins or orbitals brings, so the crystal may be unstable against one.", "The hull is built from a list of measured and predicted phases of these elements, in the same method. Most of those were relaxed by a learned potential and then loosely by DFT, which in a few left the potential's cell as it was.", "A label such as In1 counts that element's sites, in the structure's order.", "The formation energy is relative to fcc In, α-Ga and solid Br₂.", "Our list of phases has no other structure of this formula, so none was compared.", "The gap of a halide in r²SCAN+rVV10 is typically 25 to 35% too narrow, by our tests."], "caution": "Some of these results are doubtful; see the notes after them.", "values": {"formation_energy_eV_per_atom": -0.642, "energy_above_hull_meV_per_atom": 87, "cohesive_energy_eV_per_atom": 2.74, "band_gap_eV": 1.14, "gap_is_direct": false, "least_direct_gap_eV": 1.18, "density_g_per_cm3": 4.84, "volume_Å3_per_atom": 32.1, "magnetic_order": "none", "dimensions_of_bonding": 3, "is_polar": false, "nearest_neighbours_Å": {"Ga–Br": 3.0, "In–Br": 3.07}, "neighbours": {"In1": "6 Br (2 at 3.18 and 4 at 3.59 Å) and 2 In at 3.55 Å", "In2": "6 Br (2 at 3.07, 2 at 3.21 and 2 at 3.33 Å) and 1 In at 3.55 Å [InBr₆ octahedron, angles 77 to 126°]", "In3": "6 Br (2 at 3.10, 2 at 3.19 and 2 at 3.61 Å) and 1 In at 3.38 Å", "Ga": "6 Br (4 at 3.00 and 2 at 3.26 Å) [GaBr₆ octahedron, angles 83 to 97°]", "Br1": "5 In (2 at 3.07, 1 at 3.18 and 2 at 3.61 Å) and 1 Ga at 3.26 Å", "Br2": "1 Ga at 3.00 Å and 5 In at 3.10 to 3.59 Å"}, "lowest_mixture_of_other_formulas": [{"formula": "InBr", "space_group": "Cmcm", "share_of_atoms": 0.75, "formation_energy_eV_per_atom": -0.741, "structure_is_from": "the Materials Project"}, {"formula": "InGaBr3", "space_group": "P2_1/c", "share_of_atoms": 0.208, "formation_energy_eV_per_atom": -0.829, "structure_is_from": "OQMD"}, {"formula": "Ga", "share_of_atoms": 0.042}], "energy_above_that_mixture_meV_per_atom": 87}, "structure": {"cell": {"a": 8.191, "b": 11.769, "c": 8.152, "beta": 101.37}, "sites": [["In", "2a", 0, 0, 0], ["In", "4g", 0, 0.3016, 0], ["In", "4h", 0, 0.1435, 0.5], ["Ga", "2d", 0, 0.5, 0.5], ["Br", "4i", 0.3047, 0, 0.8114], ["Br", "8j", 0.2147, 0.328, 0.7128]], "relaxed_in": "r²SCAN+rVV10", "before_relaxation": {"source": "a calculated one from the Alexandria database", "space_group": "C2/m", "cell": {"a": 8.115, "b": 14.037, "c": 8.103, "beta": 109.46}, "sites": [["In", "2a", 0, 0, 0], ["In", "4g", 0, 0.3325, 0], ["In", "4h", 0, 0.1667, 0.5], ["Ga", "2d", 0, 0.5, 0.5], ["Br", "4i", 0.2624, 0, 0.7513], ["Br", "8j", 0.2402, 0.3393, 0.7405]]}}, "notes_on_the_results": {"notes": ["The crystal's relaxation moved far from the starting structure.", "Through their 6 Br, In1 and In2 each share edges with 10 In and 2 Ga, and corners with 4 In (In–Br–In 158 to 170°) and 2 Ga. Through its 6 Br, In3 shares edges with 9 In and 3 Ga, and corners with 6 In (In–Br–In 158 to 170°). Through its 6 Br, Ga shares edges with 12 In, and corners with 6 In.", "No moments survive from a start with parallel spins.", "The band gap is indirect, from the zone-boundary point k = (0.5, 0.5, −0.5) to Γ. The least direct gap lies at Γ. Here k is in the reciprocal axes of the conventional cell."], "on_the_method": {"known_error": "On compounds with a large volume per atom in our tests, it missed measured formation enthalpies by 0.06 eV per atom and volumes by 1.7% on average. Its competing phases and elements may have used any of our builds. Put on one zero, their energies agreed within 0.13 meV per atom in nine of ten, but about one magnetic run in fifty ended in another state."}}, "run_times": {"relaxation_and_ground_state": ["The learned potential PET-MAD, first guess at the structure, which DFT may not use (12 atoms): 12 s on 4 vCPUs (AMD EPYC).", "r²SCAN+rVV10 single point (12 atoms, 3×3×3 k-mesh, spin-polarised): 21 s on 4 vCPUs (Intel Xeon).", "r²SCAN+rVV10 relaxation, 3 runs (12 atoms): from 10 s (135 k-points, 2 steps) to 19 s (3×3×3 k-mesh, 11 steps) on 16 vCPUs (Intel Xeon), summing to 47 s.", "r²SCAN+rVV10 single point with band energies (12 atoms, 24 k-points, bands at 44 k-points): 12 s on 16 vCPUs (Intel Xeon).", "r²SCAN+rVV10 single point with band energies (12 atoms, 24 k-points, bands at 12 k-points): 19 s on 4 vCPUs (Intel Xeon).", "Together these used 19 vCPU-minutes."]}}